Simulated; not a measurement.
{"formula": "Rb2Au2UTe4", "space_group": "C2/m", "property": "altermagnetism and spin splitting", "method": {"name": "r²SCAN+rVV10", "program": "dft", "known_error": "Its classing of a given order agreed with a second analysis for all 137 antiferromagnets in our tests, so it is as sure as the calculated order and structure."}, "notes": ["These values belong to the calculated collinear order, which may well not be the real one, and another order would have others.", "The values leave out spin–orbit coupling.", "The remaining notes are on the crystal's structure and ground state.", "A partly filled 5f shell has several states in r²SCAN, and a calculation can end in one that is up to 0.1 eV per atom above the lowest, with another gap and another ranking of the magnetic orders. In our tests, r²SCAN's volumes for metals with moments on uranium ran from 4% too small to 7% too large.", "The moments on uranium are the spins alone, without the orbital moment, which opposes the spin and is usually as large or larger. The real moments on uranium, and their order, may be quite different, and in many such metals they vanish.", "DFT can miss strong correlation in the 5f bands of uranium, so the real states at the Fermi level may be quite different.", "r²SCAN+rVV10 can give a metal moments that are too large, or that the real one lacks, and can choose the wrong order."], "values": {"is_altermagnet": false, "largest_spin_moment_within_a_sphere_μB": 2.29}, "structure": {"cell": {"a": 17.645, "b": 4.586, "c": 8.152, "beta": 111.48}, "sites": [["Rb", "4i", 0.1413, 0, 0.5925], ["Au", "4i", 0.3676, 0, 0.7809], ["U", "2a", 0, 0, 0], ["Te", "4i", 0.1939, 0, 0.1506], ["Te", "4i", 0.4829, 0, 0.2434]], "relaxed_in": "r²SCAN+rVV10", "starting_structure": "a calculated one from the Alexandria database"}, "ground_state": {"method": "r²SCAN+rVV10", "program": "dft", "energy_above_hull_meV_per_atom": 27, "magnetic_order": "antiferromagnetic"}, "notes_on_the_results": {"notes": ["In the calculated order, spins are parallel out to 4.59 Å, and opposed in all of the U–U pairs at 8.15 Å and in all at 9.12 Å. The real crystal's pattern can be another.", "It isn't an altermagnet, since a translation takes one spin's atoms to the other's, which makes the two spins' bands the same at every k-point. None of the orders that were searched is one."]}}